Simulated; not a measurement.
{"formula": "CaGe4O9", "space_group": "C2", "property": "point defect", "of": {"defect": "Sb on Ge's site", "site": ["Ge", "2a", 0, 0.6865, 0]}, "method": {"name": "HSE06 supercell at one k-point, with the atoms held where r²SCAN left them after a search in PBEsol, and corrected for its size", "program": "VASP 6.6.1, with our DFT code for the band gap and the permittivities, and pydefect 0.10.1 for the correction", "known_error": "Twenty donors' levels were 0.13 eV from measured ones on average, but the eight deeper than 0.1 eV were 0.3 off and the worst 1.2."}, "notes": ["Only the nearest neighbours are listed, so longer bonds may be left out.", "The remaining notes are on the crystal's structure and ground state.", "The gap in r²SCAN is typically 20 to 30% too narrow, by our tests."], "caution": "Some of these results are doubtful; see the notes after them.", "values": {"host_band_gap_eV": 5.17, "stable_charges": null, "transition_levels": [{"charges": "+1/-1", "above_valence_band_eV": null, "below_conduction_band_eV": null}]}, "structure": {"cell": {"a": 7.208, "b": 11.119, "c": 4.715, "beta": 116.13}, "sites": [["Ca", "2a", 0, 0, 0], ["Ge", "2a", 0, 0.6865, 0], ["Ge", "2b", 0, 0.5105, 0.5], ["Ge", "4c", 0.2249, 0.286, 0.3173], ["O", "2a", 0, 0.2295, 0], ["O", "4c", 0.1051, 0.8168, 0.8467], ["O", "4c", 0.1441, 0.5718, 0.8755], ["O", "4c", 0.2017, 0.4211, 0.4918], ["O", "4c", 0.2218, 0.6731, 0.4023]], "relaxed_in": "r²SCAN", "starting_structure": "a calculated one from the Open Quantum Materials Database"}, "ground_state": {"method": "r²SCAN", "program": "our DFT code", "energy_above_hull_meV_per_atom": 27, "magnetic_order": "none"}, "notes_on_the_results": {"notes": ["Charges from +1 to −1 were calculated, in a supercell of 70 atoms whose images lie 10.1 Å apart. There, at one mean-value k-point, away from Γ, VASP relaxed 14 defect structures with PBEsol, and then, with r²SCAN, the best at each charge that the defect held. A relaxation stops, often at its first step in the second functional, once it is predicted to gain under 4 meV more in the first or 8 meV in the second, and that gain is counted. One that runs out of steps may have up to 50 meV left. The size correction (after Kumagai and Oba) uses a static permittivity of 11.2 to 12.0 by axis. Of three sites it is on the one that is lowest at a charge of +1, by 0.25 and 0.75 eV in PBEsol. Its other charges were started only there, and on another site its levels may differ.", "VASP then ran HSE06 on four of the defect's structures and on the perfect cell, with the atoms held. Those are the states that were stable in r²SCAN or might become so, and the hybrid hasn't tested any other charge. The valence-band top is the perfect cell's highest level, moved by r²SCAN's step from its k-point to the true top, and the gap of 5.2 eV is HSE06's by our DFT code.", "As the Fermi level rises through the gap, the defect's charge seems to go from +1 to −1. (+1/−1) isn't settled: at a charge of 0, the study in r²SCAN, with self-interaction taken out, traps its electron, and the hybrid binds it less than that study does, and by under 0.6 eV if at all, on a structure from that study. Whatever that state's energy, the charges +1 and −1 cross 4.53 eV above the valence-band top and 0.63 eV below the conduction-band bottom, so the donor level is at least that deep. The charge of −1 may not be stable at all, since the state at a charge of 0 may lie lower.", "Counting from the valence-band top, the study from r²SCAN's energies, in the same gap, has (+1/−1) at 4.46 eV.", "At a charge of +1, it has 6 O at 1.96 to 1.99 Å, where Ge had 6 O at 1.87 to 1.92 Å. At a charge of −1, it has 5 O at 2.05 to 2.15 Å, where Ge had 6 O at 1.87 to 1.92 Å (of which 1 O is now 2.81 Å away), and lies 0.3 Å off the site, and one O atom has moved 1.1 Å away from the defect's site.", "These further numbers aren't settled. A state at a charge of 0 isn't counted, since a carrier is bound less than in r²SCAN with its self-interaction taken out. If it is counted, then by HSE06's own states, at +1, 0 and −1, the metastable (+1/0) lies 0.09 eV below the conduction-band bottom.", "HSE06 often makes so wide a gap too narrow, by a few tenths of an eV or, in the widest, by over 2 eV, so levels may lie further from one edge or both than is given, and one just inside the true gap may be missed."]}, "run_times": {"this_property": ["Our DFT code, r²SCAN single point (14 atoms, 60 k-points): 13 s on 4 vCPUs (AMD EPYC).", "Our DFT code, HSE06 single point with band energies (14 atoms, 36 k-points, bands at 3 k-points): 48 s on 16 vCPUs (AMD EPYC).", "Our DFT code, r²SCAN single point with band energies (14 atoms, 105 k-points, bands at 4 k-points): 20 s on 4 vCPUs (AMD EPYC).", "Our DFT code, r²SCAN DFPT Γ-point phonons, permittivity and Born charges with their ground state (14 atoms, 60 k-points, further k-points of its own for the field's response): 36 s on 16 vCPUs (AMD EPYC).", "pydefect, finite-size charge corrections, 22 runs: 2 to 3 s each on 4 vCPUs (AMD EPYC), summing to 47 s.", "Its runs, timed or not, include those on the perfect crystal, and the semilocal search for the defect's structures."]}}